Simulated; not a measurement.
{"formula": "La13Zn2", "space_group": "P-1", "property": "electric field gradients and quadrupole couplings", "method": {"name": "r²SCAN", "program": "dft", "known_error": "These runs use the DFT code's usual PAW data, as the ground state did."}, "notes": ["The gradients are for atoms at rest. Vzz is the tensor's principal value of largest size. A coupling is the size of eQVzz/h, for the isotope's tabulated quadrupole moment Q (Stone, IAEA, INDC(NDS)-0833, 2021). A site's number counts its element's sites in the structure's order.", "The gradients are those of the magnetic state, whose order, uneven filling of the orbitals or slight distortion can give a site a gradient or an asymmetry that the structure's symmetry forbids. Where it makes a site's atoms differ, the largest is given. An NQR line leaves out the hyperfine field of that order, which would split it."], "caution": "Some of these results are doubtful; see the notes after them.", "structure": {"cell": {"a": 6.684, "b": 8.783, "c": 9.796, "alpha": 68.96, "beta": 77.51, "gamma": 81.58}, "sites": [["La", "1a", 0, 0, 0], ["La", "2i", 0.049, 0.4273, 0.6953], ["La", "2i", 0.208, 0.172, 0.2413], ["La", "2i", 0.2499, 0.5961, 0.9469], ["La", "2i", 0.2707, 0.9829, 0.6432], ["La", "2i", 0.4724, 0.3611, 0.4221], ["La", "2i", 0.4695, 0.7876, 0.161], ["Zn", "2i", 0.1184, 0.7905, 0.451]], "relaxed_in": "r²SCAN", "starting_structure": "a calculated one from the Alexandria database"}, "values": {"sites": {"La1": {"Vzz_1e21_V_per_m2": 4.82, "asymmetry": 0.82, "Vzz_axis": "towards a neighbouring La", "isotope": "139La", "quadrupole_coupling_size_MHz": 24.0, "highest_NQR_line_MHz": 4.78}, "La2": {"Vzz_1e21_V_per_m2": -9.26, "asymmetry": 0.88, "Vzz_axis": "at 36° to its shortest bond (to Zn)", "isotope": "139La", "quadrupole_coupling_size_MHz": 46.1, "highest_NQR_line_MHz": 9.06}, "La3": {"Vzz_1e21_V_per_m2": 6.02, "asymmetry": 0.7, "Vzz_axis": "at 70° to its shortest bond (to Zn)", "isotope": "139La", "quadrupole_coupling_size_MHz": 30.0, "highest_NQR_line_MHz": 6.09}, "La4": {"Vzz_1e21_V_per_m2": 4.21, "asymmetry": 0.46, "Vzz_axis": "towards a neighbouring La", "isotope": "139La", "quadrupole_coupling_size_MHz": 21.0, "highest_NQR_line_MHz": 4.4}, "La5": {"Vzz_1e21_V_per_m2": 10.8, "asymmetry": 0.78, "Vzz_axis": "at 87° to its shortest bond (to Zn)", "isotope": "139La", "quadrupole_coupling_size_MHz": 53.7, "highest_NQR_line_MHz": 10.8}, "La6": {"Vzz_1e21_V_per_m2": -11.6, "asymmetry": 0.68, "Vzz_axis": "at 14° to its shortest bond (to Zn)", "isotope": "139La", "quadrupole_coupling_size_MHz": 58.0, "highest_NQR_line_MHz": 11.8}, "La7": {"Vzz_1e21_V_per_m2": -5.07, "asymmetry": 0.47, "Vzz_axis": "towards a neighbouring Zn", "isotope": "139La", "quadrupole_coupling_size_MHz": 25.3, "highest_NQR_line_MHz": 5.29}, "Zn": {"Vzz_1e21_V_per_m2": -0.67, "asymmetry": 0.94, "isotope": "67Zn", "quadrupole_coupling_size_MHz": 1.97, "highest_NQR_line_MHz": 0.526}}}, "ground_state": {"method": "r²SCAN", "program": "dft", "energy_above_hull_meV_per_atom": null, "magnetic_order": "antiferromagnetic"}, "notes_on_the_results": {"notes": ["At Zn, a coarser mesh of k-points may change the gradient by up to a quarter, or by 0.04 × 10²¹ V/m² where it is small.", "Where the asymmetry is near 1, Vzz's sign and axis say little.", "The remaining notes are on the crystal's structure and ground state.", "Only some starts reach its moments, and DFT often gives such a metal moments that the real one lacks, so this one's may not be real.", "We don't give the energy above the hull, which is in doubt."]}, "run_times": {"this_property": ["r²SCAN single point with electric field gradients (15 atoms, 420 k-points, spin-polarised): 11 min on 60 vCPUs (Intel Xeon).", "r²SCAN single point with electric field gradients on a coarser k-mesh as a check (15 atoms, 180 k-points, spin-polarised): 20 min on 16 vCPUs (Intel Xeon).", "Together these used 16 vCPU-hours."]}}